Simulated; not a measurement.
{"formula": "Ba3Ag2Ga2", "space_group": "C2/m", "property": "electric field gradients and quadrupole couplings", "method": {"name": "r²SCAN", "program": "dft", "known_error": "In our tests on 74 crystals, 83 quadrupole couplings of various elements lay typically 10% from the measured ones, and within 25% four times in five, though small ones can be far off."}, "notes": ["The gradients are for atoms at rest. Vzz is the tensor's principal value of largest size. A coupling is the size of eQVzz/h, for the isotope's tabulated quadrupole moment Q (Stone, IAEA, INDC(NDS)-0833, 2021). A site's number counts its element's sites in the structure's order."], "caution": "Some of these results are doubtful; see the notes after them.", "values": {"sites": {"Ba1": {"Vzz_1e21_V_per_m2": -11.2, "asymmetry": 0.39, "isotope": "137Ba", "quadrupole_coupling_size_MHz": 63.6, "highest_NQR_line_MHz": 32.6}, "Ba2": {"Vzz_1e21_V_per_m2": -7.39, "asymmetry": 0.67, "isotope": "137Ba", "quadrupole_coupling_size_MHz": 42.2, "highest_NQR_line_MHz": 22.6}, "Ag": {"Vzz_1e21_V_per_m2": -10.8, "asymmetry": 0.36}, "Ga": {"Vzz_1e21_V_per_m2": -4.71, "asymmetry": 0.78, "Vzz_axis": "along b", "isotope": "69Ga", "quadrupole_coupling_size_MHz": 19.5, "highest_NQR_line_MHz": 10.7}}}, "structure": {"cell": {"a": 12.538, "b": 4.463, "c": 9.02, "beta": 112.38}, "sites": [["Ba", "2a", 0, 0, 0], ["Ba", "4i", 0.1795, 0, 0.6439], ["Ag", "4i", 0.4871, 0, 0.6707], ["Ga", "4i", 0.2994, 0, 0.0556]], "relaxed_in": "r²SCAN", "starting_structure": "a calculated one from the Alexandria database"}, "ground_state": {"method": "r²SCAN", "program": "dft", "energy_above_hull_meV_per_atom": 53, "magnetic_order": "none"}, "notes_on_the_results": {"notes": ["By Löwdin's projections, Ga's p orbital along the axis of Vzz holds 0.76 electrons, and the two across it 0.78 each on average. These counts move charge from anions to cations, so they compare only between sites with like neighbours, and to about 0.03 electron. In our tests an imbalance of under 0.2 electron followed the gradient poorly.", "At Ba1, Ba2 and Ag, a coarser mesh of k-points may change the gradient by up to a quarter, or by 0.04 × 10²¹ V/m² where it is small."]}, "run_times": {"this_property": ["r²SCAN single point with electric field gradients, 2 runs (7 atoms): 21 s (1,728 k-points) and 21 s (875 k-points) on 16 vCPUs (AMD EPYC).", "r²SCAN single point (7 atoms, 450 k-points): 18 s on 16 vCPUs (AMD EPYC).", "Together these used 16 vCPU-minutes."]}}